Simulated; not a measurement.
{"formula": "Pa2O5H2", "space_group": "Cmmm", "property": "relaxed structure and formation energy", "method": {"name": "r²SCAN", "program": "dft", "known_error": "On compounds of Pa to Cm in our tests, with or without rVV10, it missed over 50 measured formation enthalpies by 0.07 to 0.08 eV per atom and 147 volumes by 2.2% on average. Its competing phases and elements may have used any of our builds. Put on one zero, their energies agreed within 0.13 meV per atom in nine of ten, but about one magnetic run in fifty ended in another state."}, "notes": ["A learned potential took the relaxation's first steps, and DFT finished it. No distortion of lower symmetry was looked for, except any that an order of spins or orbitals brings, so the crystal may be unstable against one.", "The values with spin–orbit coupling rest on a further run, with no atom moved. All the others leave it out. With Pa to Cm we haven't tested the coupling's effect on the formation energy against measurement, and it can differ much between functionals and between programs.", "The hull is built from a list of measured and predicted phases of these elements, in the same method. Most of those were relaxed by a learned potential and then loosely by DFT, which in a few left the potential's cell as it was.", "In our tests the cohesive energies of Th to Cm missed by up to 1 eV per atom.", "The formation energy leaves out zero-point energy, which matters with so much hydrogen.", "A label such as O1 counts that element's sites, in the structure's order.", "The formation energy is relative to tetragonal Pa, O₂ molecules and H₂ molecules.", "Our list of phases has no other structure of this formula, so none was compared.", "Few compounds of Pa have been made, so a missing competing phase is likelier than usual.", "Protactinium has no stable isotope, so this crystal is radioactive.", "Where empty 5f levels set the gap, that in r²SCAN can be far narrower than a hybrid functional's, and we haven't tested it against measurement.", "With spin–orbit coupling a gap in r²SCAN is usually too narrow, so it needn't be nearer the real one than the gap without."], "values": {"formation_energy_eV_per_atom": -2.918, "energy_above_hull_meV_per_atom": 75, "cohesive_energy_eV_per_atom": 6.43, "band_gap_eV": 2.98, "gap_is_direct": true, "least_direct_gap_eV": 2.98, "density_g_per_cm3": 6.91, "volume_Å3_per_atom": 14.53, "magnetic_order": "none", "formation_energy_with_spin_orbit_eV_per_atom": -2.94, "band_gap_with_spin_orbit_eV": 2.47, "least_direct_gap_with_spin_orbit_eV": 2.53, "dimensions_of_bonding": 3, "is_polar": false, "nearest_neighbours_Å": {"H–H": 0.74, "Pa–O": 2.1}, "neighbours": {"Pa": "6 O at 2.10 to 2.31 Å [PaO₆ octahedron, angles 73 to 107°]", "O1": "2 Pa at 2.11 Å (180° apart)", "O2": "3 Pa (2 at 2.26 and 1 at 2.31 Å)", "O3": "2 Pa at 2.10 Å (179° apart)", "H": "1 H at 0.74 Å"}, "shortest_distances_of_other_pairs_Å": {"Pa–Pa": 3.66}, "lowest_mixture_of_other_formulas": [{"formula": "Pa2O5", "space_group": "R-3m", "share_of_atoms": 0.778, "formation_energy_eV_per_atom": -3.848, "structure_is_from": "our own calculations"}, {"formula": "H2", "share_of_atoms": 0.222}], "energy_above_that_mixture_meV_per_atom": 75}, "structure": {"cell": {"a": 4.333, "b": 14.346, "c": 4.207}, "sites": [["Pa", "4i", 0, 0.1472, 0], ["O", "2a", 0, 0, 0], ["O", "4i", 0, 0.308, 0], ["O", "4j", 0, 0.1481, 0.5], ["H", "4j", 0, 0.4741, 0.5]], "relaxed_in": "r²SCAN", "before_relaxation": {"source": "a calculated one from the Alexandria database", "space_group": "Cmmm", "cell": {"a": 4.361, "b": 14.401, "c": 4.231}, "sites": [["Pa", "4i", 0, 0.1474, 0], ["O", "2a", 0, 0, 0], ["O", "4i", 0, 0.3079, 0], ["O", "4j", 0, 0.1478, 0.5], ["H", "4j", 0, 0.474, 0.5]]}}, "notes_on_the_results": {"notes": ["Through its 6 O, Pa shares edges with 2 Pa, and corners with 5 Pa (Pa–O–Pa 147 to 180°).", "No moments survive from a start with parallel spins.", "The band gap is direct, at Γ."]}, "run_times": {"relaxation_and_ground_state": ["The learned potential PET-MAD, first guess at the structure, which DFT may not use (9 atoms): 10 s on 4 vCPUs (AMD EPYC).", "r²SCAN single point, 2 runs (9 atoms): 7 s (48 k-points) and 14 s (80 k-points, spin-polarised) on 4 vCPUs (Intel Xeon).", "r²SCAN relaxation (9 atoms, 80 k-points, 8 steps): 19 s on 4 vCPUs (Intel Xeon).", "r²SCAN relaxation (9 atoms, 288 k-points, 2 steps): 5 s on 16 vCPUs (AMD EPYC).", "r²SCAN single point with band energies, 2 runs (9 atoms, 64 k-points): 11 s (bands at 22 k-points) and 19 s (bands at 99 k-points) on 4 vCPUs (Intel Xeon).", "r²SCAN+SOC single point with band energies (9 atoms, 48 k-points, bands at 11 k-points): 14 s on 4 vCPUs (Intel Xeon).", "r²SCAN+SOC single point with band energies (9 atoms, 48 k-points, with a search for the band edges over many further k-points): 8 s on 16 vCPUs (Intel Xeon).", "Together these used 9.7 vCPU-minutes."]}}